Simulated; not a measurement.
{"formula": "Pd6Sn2As", "space_group": "P-62m", "property": "Bader charges", "method": {"name": "r²SCAN, with Bader's analysis of the density", "program": "our DFT code", "known_error": "In our tests on over 100 crystals, our DFT code's and VASP's mean charges of an element differed by 0.01 e in the median, and by about 0.3 e at most, in perchlorates, where our DFT code's match a calculation with all the electrons."}, "notes": ["A Bader charge is not an oxidation state: in a salt it's usually smaller, and in an alloy it also counts how the atoms share the space.", "Our own script averages the atoms' charges, and gives any maximum of the density on a bond between two like atoms of a non-metal or metalloid to those atoms.", "Electrons between the atoms, as in an electride, count as an atom's unless the density has a maximum there.", "The values leave out spin–orbit coupling."], "values": {"mean_charges_e": {"Pd": -0.25, "Sn": 0.71, "As": 0.09}, "mean_basin_volumes_Å3": {"Pd": 17.0, "Sn": 16.4, "As": 14.2}}, "structure": {"cell": {"a": 7.058, "c": 3.45}, "sites": [["Pd", "3f", 0.2602, 0, 0], ["Pd", "3g", 0.6155, 0, 0.5], ["Sn", "2c", "1/3", "2/3", 0], ["As", "1b", 0, 0, 0.5]], "relaxed_in": "r²SCAN", "starting_structure": "a calculated one from the Alexandria database"}, "ground_state": {"method": "r²SCAN", "program": "our DFT code", "energy_above_hull_meV_per_atom": 0, "magnetic_order": "none"}, "run_times": {"this_property": ["Our DFT code, r²SCAN single point with Bader charges (9 atoms, 686 k-points): 36 s on 4 vCPUs (AMD EPYC)."]}}